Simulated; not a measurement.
{"formula": "CsLiTlBr3", "space_group": "P2_1/m", "property": "relaxed structure and formation energy", "method": {"name": "r²SCAN+rVV10", "program": "our DFT code"}, "notes": ["A learned potential took the relaxation's first steps, and DFT finished it. No distortion of lower symmetry was looked for, except any that an order of spins or orbitals brings, so the crystal may be unstable against one.", "The values with spin–orbit coupling rest on a further run, with no atom moved. All the others leave it out. In our tests on six compounds, our DFT code and VASP differed by 0.01 eV per atom on average in the coupling's effect on the formation energy.", "The hull is built from a list of measured and predicted phases of these elements, in the same method. Most of those were relaxed by a learned potential and then loosely by DFT, which in a few left the potential's cell as it was.", "Without spin–orbit coupling, which lowers free atoms of Tl, Pb, Bi and Po, the cohesive energy is too high.", "A label such as Br1 counts that element's sites, in the structure's order.", "The formation energy is relative to bcc Cs, bcc Li, hcp Tl and solid Br₂.", "Our list of phases has no other structure of this formula, so none was compared.", "Without spin–orbit coupling, the gap in r²SCAN+rVV10 of a halide of Tl or Pb is typically about 10% too narrow.", "With spin–orbit coupling a gap in r²SCAN+rVV10 is usually too narrow, so it needn't be nearer the real one than the gap without."], "values": {"formation_energy_eV_per_atom": -1.535, "energy_above_hull_meV_per_atom": 48, "cohesive_energy_eV_per_atom": 3.07, "band_gap_eV": 3.9, "gap_is_direct": false, "least_direct_gap_eV": 3.94, "density_g_per_cm3": 4.21, "volume_Å3_per_atom": 38.37, "magnetic_order": "none", "formation_energy_with_spin_orbit_eV_per_atom": -1.506, "band_gap_with_spin_orbit_eV": 3.67, "least_direct_gap_with_spin_orbit_eV": 3.69, "dimensions_of_bonding": 3, "is_polar": false, "nearest_neighbours_Å": {"Li–Br": 2.46, "Tl–Br": 3.12, "Cs–Br": 3.53}, "neighbours": {"Cs": "7 Br at 3.53 to 3.75 Å", "Li": "4 Br (1 at 2.46, 1 at 2.56 and 2 at 2.59 Å) [LiBr₄, with angles of 99, 110, 113 and 120°]", "Tl": "6 Br at 3.12 to 3.63 Å [TlBr₆ octahedron, uneven bonds, angles 74 to 110°]", "Br1": "3 Li (1 at 2.56 and 2 at 2.59 Å), 1 Tl at 3.63 Å and 2 Cs at 3.75 Å", "Br2": "1 Li at 2.46 Å, 2 Tl at 3.39 Å and 3 Cs (1 at 3.58 and 2 at 3.64 Å)", "Br3": "3 Tl (1 at 3.12 and 2 at 3.24 Å) and 2 Cs at 3.53 Å"}, "shortest_distances_of_other_pairs_Å": {"Li–Li": 3.35}, "lowest_mixture_of_other_formulas": [{"formula": "Cs3Li2Br5", "space_group": "Imm2", "share_of_atoms": 0.556, "formation_energy_eV_per_atom": -1.931, "structure_is_from": "the Materials Project"}, {"formula": "TlBr", "space_group": "Pm-3m", "share_of_atoms": 0.333, "formation_energy_eV_per_atom": -0.954, "structure_is_from": "the Materials Project"}, {"formula": "LiBr", "space_group": "Fm-3m", "share_of_atoms": 0.111, "formation_energy_eV_per_atom": -1.736, "structure_is_from": "the Materials Project"}], "energy_above_that_mixture_meV_per_atom": 48}, "structure": {"cell": {"a": 10.081, "b": 4.481, "c": 10.356, "beta": 100.14}, "sites": [["Cs", "2e", 0.2078, 0.25, 0.166], ["Li", "2e", 0.6008, 0.25, 0.0886], ["Tl", "2e", 0.1644, 0.25, 0.6417], ["Br", "2e", 0.4964, 0.25, 0.8447], ["Br", "2e", 0.8477, 0.25, 0.1155], ["Br", "2e", 0.8504, 0.25, 0.5861]], "relaxed_in": "r²SCAN+rVV10", "before_relaxation": {"source": "a calculated one from the Alexandria database", "space_group": "P2_1/m", "cell": {"a": 10.34, "b": 4.619, "c": 10.487, "beta": 100.16}, "sites": [["Cs", "2e", 0.2061, 0.25, 0.1693], ["Li", "2e", 0.5991, 0.25, 0.0866], ["Tl", "2e", 0.1599, 0.25, 0.6435], ["Br", "2e", 0.4935, 0.25, 0.8457], ["Br", "2e", 0.8429, 0.25, 0.1119], ["Br", "2e", 0.8477, 0.25, 0.5824]]}}, "notes_on_the_results": {"notes": ["Through its 4 Br, Li shares edges with 2 Li and 2 Tl, and corners with 2 Li (Li–Br–Li 120°) and 1 Tl. Through its 6 Br, Tl shares edges with 2 Li and 4 Tl, and a corner with 1 Li. That count leaves out Cs.", "No moments survive from a start with parallel spins.", "The band gap is indirect, from a point near k = (0, 0.17, 0) to the zone-boundary point k = (0.5, 0, −0.5). The least direct gap lies at the zone-boundary point k = (0.5, 0, −0.5). Here k is in the reciprocal axes of the conventional cell."], "on_the_method": {"known_error": "On compounds with a large volume per atom in our tests, it missed measured formation enthalpies by 0.06 eV per atom and volumes by 1.7% on average. Its competing phases and elements may have used any of our builds. Put on one zero, their energies agreed within 0.13 meV per atom in nine of ten, but about one magnetic run in fifty ended in another state."}}, "run_times": {"relaxation_and_ground_state": ["The learned potential PET-MAD, first guess at the structure, which DFT may not use (12 atoms): 18 s on 4 vCPUs (AMD EPYC).", "Our DFT code, r²SCAN+rVV10 single point, 2 runs (12 atoms): 12 s (16 k-points) and 24 s (24 k-points, spin-polarised) on 4 vCPUs (Intel Xeon).", "Our DFT code, r²SCAN+rVV10 relaxation, 2 runs (12 atoms): 18 s (90 k-points, 2 steps) and 21 s (24 k-points, 8 steps) on 16 vCPUs (Intel Xeon).", "Our DFT code, r²SCAN+rVV10 single point with band energies, 2 runs (12 atoms, 24 k-points): 7 s (bands at 25 k-points) and 13 s (bands at 59 k-points) on 16 vCPUs (Intel Xeon).", "Our DFT code, r²SCAN+rVV10+SOC single point with band energies, 2 runs (12 atoms, 16 k-points): 16 s (with a search for the band edges over many further k-points) and 22 s (bands at 14 k-points) on 16 vCPUs (Intel Xeon).", "Together these used 29 vCPU-minutes."]}}